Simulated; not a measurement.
{"formula": "Ti2ZnC", "space_group": "P6_3/mmc", "property": "phonon spectrum", "method": {"name": "harmonic phonons by finite displacements in r²SCAN", "program": "The DFT code for the forces and phonopy 4.13 for the interpolation, with our own scripts for the force constants and sums", "known_error": "In our tests on crystals that r²SCAN makes metals without moments, the entropy at 298 K was typically 2% from the measured one and at worst 13% too low (13 crystals), the highest optical frequency at Γ, without any longitudinal shift, typically 4% and at worst 14% (14), and the zone's boundary wasn't tested."}, "notes": ["The force constants are from frozen waves at 8 distinct wavevectors, on a superlattice that is at least 12 Å across. The softest waves were calculated again with more k-points.", "The electrons are smeared by 0.15 eV, which weakens any anomaly that comes from the Fermi surface.", "The sums over the modes are given whether or not the crystal survives to each temperature, and leave out anharmonicity, thermal expansion and the electrons' part.", "The k-points can move a metal's low modes far: in our tests a denser mesh raised one by half in one metal, and made a large imaginary one real in another.", "An instability that the Fermi surface causes between the calculated wavevectors could be missed, as could a weak one to a uniform strain.", "The Debye temperature is that of a Debye spectrum with the same mean frequency, and can lie far from the usual one, which rests on the sound waves.", "The dispersion's lines are in the reciprocal axes of the conventional cell, and run from Γ up to the wave that doubles the primitive cell. A point with * is interpolated, which is least sure for the lowest branches, and can make a real mode imaginary."], "caution": "The crystal's structure or ground state is in some doubt; see the notes after the results.", "structure": {"cell": {"a": 3.042, "c": 13.663}, "sites": [["Ti", "4f", "1/3", "2/3", 0.5846], ["Zn", "2c", "1/3", "2/3", 0.25], ["C", "2a", 0, 0, 0]], "relaxed_in": "r²SCAN", "starting_structure": "a calculated one from the Open Quantum Materials Database"}, "values": {"has_imaginary_modes": false, "highest_frequency_cm-1": 682, "optical_frequencies_at_gamma_cm-1": [63, 63, 92, 92, 120, 120, 135, 154, 203, 251, 251, 254, 254, 353, 354, 580, 595, 638, 638, 639, 639], "frequencies_at_zone_boundary_cm-1": {"A": [38, 38, 38, 38, 79, 79, 110, 110, 110, 110, 189, 189, 253, 253, 253, 253, 354, 354, 590, 590, 638, 638, 638, 638], "M": [82, 83, 84, 86, 150, 152, 222, 233, 259, 262, 262, 262, 263, 267, 313, 313, 352, 358, 555, 558, 644, 644, 681, 682], "L": [83, 83, 84, 84, 151, 151, 227, 227, 260, 260, 263, 263, 265, 265, 313, 313, 355, 355, 557, 557, 644, 644, 682, 682]}, "dispersion_cm-1": {"(ζ, 0, 0)": {"ζ = 0": [0, 0, 0, 63, 63, 92, 92, 120, 120, 135, 154, 203, 251, 251, 254, 254, 353, 354, 580, 595, 638, 638, 639, 639], "ζ = 1/8*": [50, 57, 70, 76, 89, 109, 133, 136, 138, 155, 163, 196, 255, 257, 269, 271, 350, 351, 582, 593, 633, 635, 639, 639], "ζ = 1/4": [49, 72, 75, 84, 113, 149, 161, 179, 181, 195, 237, 238, 262, 263, 296, 297, 339, 345, 580, 583, 637, 640, 642, 642], "ζ = 3/8*": [68, 79, 80, 83, 144, 152, 201, 219, 231, 233, 261, 267, 268, 269, 313, 315, 340, 348, 566, 567, 643, 644, 664, 666], "ζ = 1/2": [82, 83, 84, 86, 150, 152, 222, 233, 259, 262, 262, 262, 263, 267, 313, 313, 352, 358, 555, 558, 644, 644, 681, 682]}, "(ζ, ζ, 0)": {"ζ = 0": [0, 0, 0, 63, 63, 92, 92, 120, 120, 135, 154, 203, 251, 251, 254, 254, 353, 354, 580, 595, 638, 638, 639, 639], "ζ = 1/6*": [38, 63, 84, 88, 128, 150, 172, 193, 198, 201, 248, 248, 270, 273, 300, 303, 337, 344, 577, 578, 641, 642, 645, 645], "ζ = 1/4": [36, 50, 102, 103, 151, 154, 225, 228, 245, 245, 248, 253, 298, 299, 305, 309, 343, 345, 556, 559, 649, 653, 668, 668], "ζ = 1/3*": [34, 34, 110, 110, 154, 154, 238, 250, 250, 253, 253, 256, 301, 301, 307, 307, 341, 351, 546, 549, 664, 664, 666, 666], "ζ = 1/2": [82, 83, 84, 86, 150, 152, 222, 233, 259, 262, 262, 262, 263, 267, 313, 313, 352, 358, 555, 558, 644, 644, 681, 682]}, "(0, 0, ζ)": {"ζ = 0": [0, 0, 0, 63, 63, 92, 92, 120, 120, 135, 154, 203, 251, 251, 254, 254, 353, 354, 580, 595, 638, 638, 639, 639], "ζ = 1/8*": [10, 10, 21, 60, 60, 94, 94, 120, 120, 127, 161, 202, 251, 251, 254, 254, 353, 354, 581, 595, 638, 638, 639, 639], "ζ = 1/4*": [19, 19, 41, 54, 54, 99, 99, 113, 118, 118, 171, 199, 252, 252, 254, 254, 354, 354, 583, 594, 638, 638, 639, 639], "ζ = 3/8*": [28, 28, 46, 46, 60, 97, 105, 105, 114, 114, 181, 195, 252, 252, 254, 254, 354, 354, 586, 592, 638, 638, 638, 638], "ζ = 1/2": [38, 38, 38, 38, 79, 79, 110, 110, 110, 110, 189, 189, 253, 253, 253, 253, 354, 354, 590, 590, 638, 638, 638, 638]}}, "density_of_states": {"bin_width_cm-1": 40, "percent_of_modes": [1, 9, 9, 9, 5, 8, 16, 10, 8, 0, 0, 0, 0, 3, 5, 3, 13, 0]}, "mean_frequency_cm-1": 312, "mean_frequency_by_element_cm-1": {"Ti": 273, "Zn": 104, "C": 597}, "debye_temperature_of_the_mean_frequency_K": 598, "widest_gap_cm-1": 188, "branch_groups": [{"branches": 16, "range_cm-1": [0, 315], "kinetic_energy_percent": {"Ti": 60, "Zn": 37}}, {"branches": 2, "range_cm-1": [336, 358], "kinetic_energy_percent": {"Ti": 99}}, {"branches": 2, "range_cm-1": [546, 595], "kinetic_energy_percent": {"C": 91}}, {"branches": 4, "range_cm-1": [632, 682], "kinetic_energy_percent": {"C": 94}}], "zero_point_energy_meV_per_atom": 57.9, "vibrational_free_energy_meV_per_atom": {"50 K": 58, "100 K": 55, "200 K": 43, "298 K": 23, "600 K": -78, "1000 K": -267}, "vibrational_entropy_J_per_K_mol_atoms": {"50 K": 2.4, "100 K": 7.0, "200 K": 16.2, "298 K": 23.6, "600 K": 39.0, "1000 K": 51.3}, "isochoric_heat_capacity_J_per_K_mol_atoms": {"50 K": 4.2, "100 K": 9.8, "200 K": 16.7, "298 K": 20.1, "600 K": 23.4, "1000 K": 24.4}, "isochoric_specific_heat_at_298_K_J_per_g_K": 0.464, "mean_on_site_force_constant_N_per_m": {"Ti": 232, "Zn": 50, "C": 261}, "rms_displacement_along_one_axis_at_298_K_Å": {"Ti": 0.063, "Zn": 0.136, "C": 0.067}, "rms_displacement_along_one_axis_at_0_K_Å": {"Ti": 0.039, "Zn": 0.055, "C": 0.052}, "rms_displacement_by_axis_at_298_K_Å": {"Ti": {"c": 0.067, "perpendicular to c": 0.06}, "Zn": {"c": 0.077, "perpendicular to c": 0.157}, "C": {"c": 0.077, "perpendicular to c": 0.062}}}, "ground_state": {"method": "r²SCAN", "program": "dft", "energy_above_hull_meV_per_atom": 62, "magnetic_order": "none"}, "notes_on_the_results": {"notes": ["The zone's boundary is listed only where a wave doubles the cell. The softest mode there has 61% of its kinetic energy on Ti and 31% on Zn, and moves the atoms mostly perpendicular to c.", "The remaining notes are on the crystal's structure and ground state.", "Another structure of this formula, one from Alexandria in space group R-3m, lies 28 meV per atom below the crystal."]}, "run_times": {"this_property": ["r²SCAN single point, 2 runs (8 atoms): 20 s (1,024 k-points) and 31 s (2,592 k-points) on 4 vCPUs (Intel Xeon).", "r²SCAN single point, 34 runs: from 17 s (8 atoms, 1,024 k-points) to 4.3 min (16 atoms, 1,296 k-points) on 16 vCPUs, summing to 62 min.", "phonopy, phonon spectrum and thermal properties from given force constants (8 atoms): 2 s on 4 vCPUs (AMD EPYC).", "phonopy, phonon density of states from given force constants (8 atoms): 2 s on 4 vCPUs (AMD EPYC).", "phonopy, phonon dispersion from given force constants (8 atoms): 1 s on 4 vCPUs (AMD EPYC).", "Together these used 17 vCPU-hours."]}}